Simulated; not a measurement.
{"formula": "C10H11ClN3O4P", "space_group": "P-1", "property": "band gap", "method": {"name": "HSE06, without phonons or spin–orbit coupling, but for the values that name the coupling", "program": "dft", "known_error": ""}, "notes": ["HSE06's band edges were sought on its k-mesh, at points where the ground state's bands lie at or near their edges, and where its own levels pointed to a narrower gap. So a place that symmetry doesn't fix is usually taken from those bands, and is only rough.", "Coordinates of k are in the reciprocal axes of the conventional cell."], "values": {"band_gap_eV": 3.54, "gap_type": "indirect", "valence_top_at": "zone-boundary point k = (0, 0, 0.5)", "conduction_bottom_at": "zone-boundary point k = (0.5, 0, −0.5)", "least_direct_gap_eV": 3.71, "least_direct_gap_at": "near k = (−0.38, 0.15, 0.2)", "band_gap_with_spin_orbit_eV": 3.54}, "structure": {"cell": {"a": 5.58, "b": 8.869, "c": 13.491, "alpha": 107.01, "beta": 93.35, "gamma": 96.72}, "sites": [["C", "2i", 0.0116, 0.2458, 0.2618], ["C", "2i", 0.0167, 0.9783, 0.2718], ["C", "2i", 0.0969, 0.9159, 0.7676], ["C", "2i", 0.1284, 0.3244, 0.6047], ["C", "2i", 0.2277, 0.0255, 0.3385], ["C", "2i", 0.2244, 0.2951, 0.3298], ["C", "2i", 0.322, 0.4185, 0.0903], ["C", "2i", 0.3272, 0.1853, 0.3668], ["C", "2i", 0.3285, 0.9696, 0.835], ["C", "2i", 0.4218, 0.1373, 0.8669], ["H", "2i", 0.0611, 0.1458, 0.7507], ["H", "2i", 0.0738, 0.2122, 0.5436], ["H", "2i", 0.1747, 0.4201, 0.5706], ["H", "2i", 0.2067, 0.4436, 0.0307], ["H", "2i", 0.2574, 0.6998, 0.8208], ["H", "2i", 0.2775, 0.295, 0.0891], ["H", "2i", 0.2839, 0.3148, 0.6545], ["H", "2i", 0.3117, 0.9413, 0.3681], ["H", "2i", 0.3074, 0.4183, 0.3541], ["H", "2i", 0.3365, 0.2351, 0.8549], ["H", "2i", 0.5123, 0.4446, 0.08], ["P", "2i", 0.0235, 0.5308, 0.2207], ["O", "2i", 0.0786, 0.6444, 0.3364], ["O", "2i", 0.1384, 0.4139, 0.8473], ["O", "2i", 0.2922, 0.524, 0.193], ["O", "2i", 0.4455, 0.8747, 0.8624], ["N", "2i", 0.0957, 0.647, 0.7766], ["N", "2i", 0.176, 0.8021, 0.0397], ["N", "2i", 0.3627, 0.825, 0.0819], ["Cl", "2i", 0.4148, 0.7492, 0.5453]], "relaxed_in": "r²SCAN+rVV10", "starting_structure": "a measured one from the Crystallography Open Database"}, "ground_state": {"method": "r²SCAN+rVV10", "program": "dft", "energy_above_hull_meV_per_atom": 351, "band_gap_eV": 2.81, "magnetic_order": "none"}, "notes_on_the_results": {"notes": ["Spin–orbit coupling doesn't change the gap in r²SCAN on this structure, and so is taken not to change HSE06's.", "The remaining notes are on the crystal's structure and ground state.", "Its volume ends 8% smaller than in the measured structure from which it began. The calculation leaves out thermal and zero-point expansion."]}, "run_times": {"this_property": ["HSE06 single point with band energies (60 atoms, 16 k-points, bands at 5 k-points): 56 s on 32 vCPUs (Intel Xeon).", "r²SCAN single point, 2 runs (60 atoms): 7 s (24 k-points) and 45 s (80 k-points) on 16 vCPUs.", "r²SCAN single point with band energies, 3 runs (60 atoms, 24 k-points): from 25 s (bands at 15 k-points) to 36 s (bands at 82 k-points) on 16 vCPUs (Intel Xeon), summing to 94 s.", "r²SCAN+SOC single point with band energies (60 atoms, 24 k-points, with a search for the band edges over many further k-points): 51 s on 16 vCPUs (Intel Xeon).", "Together these used 82 vCPU-minutes.", "Of these, the runs added for a study of the band edges with spin–orbit coupling (methods run: r²SCAN, r²SCAN+SOC) used 53 vCPU-minutes.", "A calculation may also rest on runs that weren't added for it."]}}